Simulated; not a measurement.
{"formula": "Sr4CdTl3", "space_group": "I4/mmm", "property": "optical response and colour of a metal", "method": {"name": "r²SCAN", "program": "dft", "known_error": "In our tests on 21 metals, its reflectance near 633 nm missed the measured one by 4 percentage points in the median, but by 19 to 28 in copper, TiN and AuAl₂, and in an earlier test by 38 in VN."}, "notes": ["The spectrum is that of independent particles, without local fields or spin–orbit coupling. The free electrons' damping isn't calculated, but taken as 0.1 eV. The transitions between bands are smeared by 0.1 eV, and their lifetimes, which would smooth peaks and dips, are left out.", "A reflectance is a flat surface's at normal incidence, and the colour is that of its mirror reflection in daylight. They and ε are means over polarisations. The film is free-standing and has that mean ε, and the sunlight is AM1.5G. The sphere is far smaller than the wavelength, and a value for a range is a mean over photon energy. The dip is the lowest clear local minimum from 390 to 750 nm, and its place is only rough.", "The lowest plasmon is taken as the first energy at which ε₁ rises through zero with an ε₂ under 2, or under 5 if that zero is sharp. The strongest peak of energy loss can lie far higher."], "values": {"unscreened_plasma_energy_of_free_electrons_eV": 4.37, "least_unscreened_plasma_energy_over_polarisations_eV": 4.21, "polarisation_of_plasmon_and_onset": "along c", "lowest_plasmon_eV": 7.14, "interband_onset_eV": null, "reflectance_percent": {"450 nm": 63, "550 nm": 55, "633 nm": 69, "650 nm": 70}, "permittivity_at_633_nm": {"ε1": -8.9, "ε2": 7.5}, "dip_in_reflectance": {"wavelength_nm": 560, "reflectance_percent": 55}, "interband_ε2": {"0.5 eV": 67, "0.75 eV": 29, "1 eV": 22, "1.25 eV": 21, "1.5 eV": 14, "2 eV": 6.9, "3 eV": 4.4, "5 eV": 4.8}, "plasmonic_quality_−ε1/ε2_at_633_nm": 1.2, "colour_CIELAB": {"L*": 81, "a*": 7, "b*": -3, "C*": 8}, "sunlight_absorbed_by_an_opaque_piece_percent": 31, "daylight_through_a_10_nm_film_percent": 42, "width_of_hyperbolic_range_eV": 0.0, "absorption_of_a_small_sphere_in_water_um2_per_um3": {"400 to 700 nm": 35, "700 to 1350 nm": 5.3}, "mean_interband_ε2_from_800_to_2500_nm": 27}, "structure": {"cell": {"a": 5.766, "c": 16.086}, "sites": [["Sr", "8g", 0, 0.5, 0.124], ["Cd", "2a", 0, 0, 0], ["Tl", "2b", 0, 0, 0.5], ["Tl", "4e", 0, 0, 0.2503]], "relaxed_in": "r²SCAN", "starting_structure": "a calculated one from the Alexandria database"}, "ground_state": {"method": "r²SCAN", "program": "dft", "energy_above_hull_meV_per_atom": 0, "magnetic_order": "none"}, "notes_on_the_results": {"notes": ["The free electrons' plasma energy is 4.37 eV (4.2 across c and 4.7 along c). The plasmon is given for light polarised along c, where the crystal conducts best. That polarisation's ε₁ first rises through zero at 4.54 eV, but with an ε₂ of 3.7 that is too damped to count as a plasmon. With such a loss a zero counts only if its width is under a fifth of its energy, and this one's width is 3.38 eV. The lowest zero that is sharp, or has little loss, is the plasmon at 7.14 eV. By axis, the lowest plasmons are: none under 8 eV across c and 7.14 eV (a zero at 4.54 eV is too damped) along c.", "Up to 8 eV, the mean ε₂ of the transitions between bands has a local peak of 5.0 at 5.1 eV. For light polarised along c, the ε₂ of the transitions between bands is already over 1 at 0.3 eV, the lowest energy that is looked at, so no onset is given. A clear window, in which it stays under 1 just above the plasmon, is looked for only where the plasmon lies under 5 eV.", "At 633 nm, depending on the polarisation, it reflects 68% across c and 71% along c, a contrast of 3 points.", "Between 0.5 and 5 eV, a small sphere of it in water absorbs with its most prominent peak at 3.60 eV, where its cross-section for each volume is 99 μm² per μm³ and ε is −2.2 + 3.4i. The sphere's plasmon needs ε₁ near −3.5 and a small ε₂.", "From 7.15 eV to 7.38 eV, ε₁ is negative for one polarisation and positive for another, and that is the widest of several such stretches. But to count as hyperbolic it has to be larger in size than ε₂ in both, and no such range is 0.05 eV wide. Within that stretch it comes nearest at 7.28 eV, where ε is −0.12 + 1.8i across c and 0.10 + 1.7i along c."]}, "run_times": {"this_property": ["r²SCAN single point with independent-particle optics (8 atoms, 243 k-points, 143 bands, k·p interpolation between the k-points): 2.6 min on 4 vCPUs (Intel Xeon)."]}}